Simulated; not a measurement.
{"formula": "NbMo6Cr", "space_group": "Amm2", "property": "plasma frequency and Fermi velocity", "method": {"name": "r²SCAN", "program": "The DFT code and BoltzTraP2 26.3.1", "known_error": "In our tests on 28 metals, its plasma frequencies missed the measured ones by 13% in the median and were mostly too high, most of all in the magnets Fe and FeSn, at 1.7 and 2.6 times the measured."}, "notes": ["BoltzTraP2 interpolated the bands from 738 irreducible k-points. The sums over the Fermi surface are at 300 K, without spin–orbit coupling. The plasma frequency is Drude's, unscreened. All electrons are taken to have one mean free path λ, which isn't calculated. Correlations that make electrons heavier are left out.", "These are the figures of the magnetic order that is given, and can change much with that order.", "The remaining notes are on the crystal's structure and ground state.", "r²SCAN puts the magnetic metals Cr, Fe and Co too low in energy beside many of their compounds, so one that has been made can seem unstable, most of all where that element is among its competing phases.", "r²SCAN can give a metal moments that are too large, or that the real one lacks, and can choose the wrong order."], "values": {"plasma_frequency_eV": 6.11, "rms_fermi_velocity_1e5_m_per_s": 7.18, "resistivity_times_mean_free_path_1e-16_ohm_m2": 10.2, "lowest_plasma_frequency_eV": 6.02, "highest_plasma_frequency_eV": 6.25, "resistivity_times_mean_free_path_along_best_axis_1e-16_ohm_m2": 9.92, "resistivity_times_mean_free_path_along_worst_axis_1e-16_ohm_m2": 10.4, "spin_polarisation_of_current_percent": -13}, "structure": {"cell": {"a": 4.436, "b": 8.883, "c": 6.281}, "sites": [["Nb", "2a", 0, 0, 0], ["Mo", "2a", 0, 0, 0.4955], ["Mo", "2b", 0.5, 0, 0.7437], ["Mo", "4d", 0, 0.2476, 0.2483], ["Mo", "4e", 0.5, 0.2496, 0.497], ["Cr", "2b", 0.5, 0, 0.2496]], "relaxed_in": "r²SCAN", "starting_structure": "a calculated one from the Alexandria database"}, "ground_state": {"method": "r²SCAN", "program": "dft", "energy_above_hull_meV_per_atom": 74, "magnetic_order": "ferromagnetic"}, "notes_on_the_results": {"notes": ["The plasma frequency is 6.25 eV along c, 6.07 along a and 6.02 along b, with a root mean square of 6.11.", "The resistivity times λ is 9.92 × 10⁻¹⁶ Ω m² along c, 10.1 along b and 10.4 along a, with a harmonic mean of 10.2.", "The mean plasma frequency is 4.03 eV for the majority spin and 4.59 eV for the minority spin, which add in squares. In these sums the two spins have 0.19 and 0.24 states per eV and atom, with root-mean-square velocities of 7.10 and 7.24 × 10⁵ m/s. With one relaxation time, the current's spin polarisation is 13%, in favour of the minority spin."]}, "run_times": {"this_property": ["r²SCAN single point with band energies, 6 runs (8 atoms, 672 k-points, spin-polarised): from 26 s (bands at 115 k-points) to 48 s (bands at 320 k-points) on 16 vCPUs (AMD EPYC), summing to 3.5 min.", "BoltzTraP2, band interpolation and Boltzmann transport, 3 runs (8 atoms, 20 bands): from 22 s (115 irreducible k-points) to 28 s (738 irreducible k-points) on 4 vCPUs (Intel Xeon), summing to 77 s.", "Together these used 62 vCPU-minutes."]}}